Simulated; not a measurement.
{"formula": "Na5SiP3", "space_group": "P2_1/c", "property": "spin–orbit splittings at the band edges", "method": {"name": "r²SCAN with spin–orbit coupling", "program": "dft", "known_error": "In our tests on 11 semiconductors with no atom heavier than tellurium, r²SCAN's split-off energies were typically 5% under the measured ones (in Carrier and Wei, arXiv:cond-mat/0403409), while its gaps are usually too narrow, and its spin splittings have had only one test against measurement (Sakano et al., arXiv:1205.3005)."}, "notes": ["The bands, and so the gap, were made self-consistent with spin–orbit coupling, with no atom moved.", "The crystal has an inversion, which with time reversal keeps every level twofold, so no band's spins are split.", "Coordinates of k are in the reciprocal axes of the conventional cell.", "The remaining notes are on the crystal's structure and ground state.", "The gap in r²SCAN is typically 20 to 30% too narrow, by our tests."], "values": {"r²SCAN_gap_without_the_coupling_eV": 1.66, "r²SCAN_gap_with_the_coupling_eV": 1.66, "valence_top_at": "near k = (0.25, 0, −0.29)", "conduction_bottom_at": "near k = (0.29, 0.4, −0.22)", "valence_spin_splitting_meV": 0, "valence_spin_splitting_coefficient_α_eV_Å": 0, "conduction_spin_splitting_meV": 0, "conduction_spin_splitting_coefficient_α_eV_Å": 0}, "structure": {"cell": {"a": 7.892, "b": 7.275, "c": 15.196, "beta": 120.67}, "sites": [["Na", "4e", 0.0541, 0.0076, 0.2427], ["Na", "4e", 0.2434, 0.5268, 0.5811], ["Na", "4e", 0.3369, 0.6556, 0.2583], ["Na", "4e", 0.3411, 0.1633, 0.9187], ["Na", "4e", 0.4131, 0.0156, 0.5881], ["Si", "4e", 0.0109, 0.1385, 0.5834], ["P", "4e", 0.019, 0.181, 0.4348], ["P", "4e", 0.2596, 0.7422, 0.4207], ["P", "4e", 0.2972, 0.2291, 0.7212]], "relaxed_in": "r²SCAN", "starting_structure": "a calculated one from the Materials Project"}, "ground_state": {"method": "r²SCAN", "program": "dft", "energy_above_hull_meV_per_atom": 0, "magnetic_order": "none"}, "notes_on_the_results": {"notes": ["Without the coupling, neither edge is a threefold level that lies clear of the other bands, so no split-off energy is given."]}, "run_times": {"this_property": ["r²SCAN+SOC single point with band energies (36 atoms, 18 k-points, with a search for the band edges over many further k-points): 38 s on 16 vCPUs (AMD EPYC)."]}}